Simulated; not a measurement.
{"material": "amorphous Hf₀.₉Ti₀.₁O₂ on monolayer WSe₂", "family": "amorphous insulators on monolayer channels", "design": {"channel": "WSe2", "host": "Hf", "guest": "Ti", "share": 0.1, "nitrogen": 0}, "what": "one periodic stack of amorphous Hf₀.₉Ti₀.₁O₂ and monolayer WSe₂, with two interfaces", "formula": "Hf36Ti4W12H8O84Se24", "method": "A stack is periodic, with one perfect trigonal prismatic sheet of 12 formula units between the two faces of a film of the insulator. The film was melted and quenched alone by the learned potential PET-MAD, with every mass set to 25 u, and four hydrogens on each face, which extra anions balance (two H₂O in an oxide). Restraints kept it within 21 Å, the anions apart, and each hydrogen on an anion near its face. That potential, with D3's dispersion, laid the sheet on the film and set the stack's height. Then r²SCAN+rVV10 relaxed its atoms for up to about eight steps at Γ, and r²SCAN at one other k-point lined up the sheet and the film's middle by the potentials at their atoms. The insulator's edges are medians over 6 cells of the glass alone, which PET-MAD quenched and r²SCAN relaxed. They are from PBE0 with 1/ε∞ of exact exchange, in one snapshot of PET-MAD's zero-point and 300 K vibrations. The sheet is cut from the 2H crystal, as r²SCAN+rVV10 relaxes that. Its edges are the free sheet's in HSE06, each moved as spin–orbit coupling moves r²SCAN's. The code is our DFT code, but for the crystal, the spin–orbit shifts and the glass's ε∞, which are VASP's.", "check_against_measurements": {"summary": "This method failed its check, against 20 barriers for holes by photoemission on MoS₂ and WS₂ of one or more layers. A change of insulator was 1.31 eV off (root mean square), where 0.5 was allowed and predicting no change gives 1.28. The values were 1.0 eV off, and the worst, one each of TiO₂ and ZnO, 2.5 eV. Three changes of channel on silica were 0.95 eV off, against 0.57. Six conduction edges by internal photoemission were from 0.4 eV too low to 1.4 eV too high. These figures are from before hydrogen was tethered to the anions in the melt. The channel's gap, which the barrier for electrons subtracts, is unchecked, as are the density, the permittivity and the bonds.", "properties": {}}, "caveats": ["The barriers rest on the dipoles of the film's faces, which the potential and the assumed amount of hydrogen set, and the standard errors leave that out. The potential feels no long-range field, and nothing keeps a film unpolarised. So a stack's barriers are for the film's middle, between faces whose own can differ by 2 eV. An insulator that is grown on a sheet may meet it quite differently, and its screening of the sheet's gap isn't included.", "A stack has a gap if r²SCAN gives it over 0.3 eV at its one k-point. The others are averaged in, and the mean is unsound if they are the majority.", "By our own rule, a cell is partly crystallised if its cations' strongest Bragg peak is over half a perfect crystal's. Glassy ones have 0.15 to 0.4 of it, and some lie between.", "The hybrid's gaps of these glasses can miss those of real films by about 2 eV either way. Silica's is 9.9 eV against a measured 8.9 (Afanas'ev and Stesmans, 2000).", "The quick quench leaves defects in some films, such as molecules of water, or silicon with under four anions."], "this_stack": {"electron_barrier_ev": 0.991, "hole_barrier_ev": 3.074, "r2scan_gap_at_one_k_point_ev": 1.375}, "mean_of_all_stacks": {"electron_barrier_ev": 1.17, "hole_barrier_ev": 2.893, "percent_with_a_gap": 100.0}, "partly_crystallised": false, "strongest_bragg_peak_of_the_cations": 0.299, "closest_pair_across_without_hydrogen": {"atoms": "Se–Ti", "angstrom": 2.9}, "hydrogens_on_no_anion": 0, "oxygens_with_two_or_more_hydrogens": 0, "quench_ps": 13.8, "structure_from_learned_potential": {"lattice_angstrom": [[11.424, 0.0, 0.0], [-5.712, 9.894, 0.0], [0.0, 0.0, 23.025]], "sites_fractional": [["W", 0.1795, 0.6669, 0.0665], ["Se", 0.8455, 0.333, 0.9941], ["Se", 0.8457, 0.3339, 0.1384], ["W", 0.3456, 0.9998, 0.0678], ["Se", 0.0124, 0.6675, 0.9948], ["Se", 0.0118, 0.6638, 0.1388], ["W", 0.1803, 0.1678, 0.0672], ["Se", 0.8482, 0.8348, 0.9967], ["Se", 0.8457, 0.8333, 0.1402], ["W", 0.3466, 0.5004, 0.0665], ["Se", 0.013, 0.1665, 0.9949], ["Se", 0.0143, 0.1685, 0.1389], ["W", 0.5104, 0.8319, 0.067], ["Se", 0.1795, 0.5003, 0.9942], ["Se", 0.18, 0.5004, 0.1381], ["W", 0.5126, 0.3352, 0.0674], ["Se", 0.1784, 0.9989, 0.996], ["Se", 0.1799, 0.001, 0.14], ["W", 0.6794, 0.6671, 0.0674], ["Se", 0.3462, 0.3335, 0.9945], ["Se", 0.3462, 0.3348, 0.1395], ["W", 0.8476, 0.0007, 0.0678], ["Se", 0.5139, 0.6675, 0.9947], ["Se", 0.5117, 0.6663, 0.139], ["W", 0.6794, 0.1683, 0.0671], ["Se", 0.3457, 0.8342, 0.9947], ["Se", 0.3449, 0.8327, 0.1395], ["W", 0.8453, 0.4995, 0.0664], ["Se", 0.5117, 0.168, 0.9961], ["Se", 0.5129, 0.1679, 0.1394], ["W", 0.0128, 0.833, 0.0683], ["Se", 0.6792, 0.5012, 0.9946], ["Se", 0.6801, 0.5006, 0.1394], ["W", 0.0125, 0.3337, 0.0665], ["Se", 0.6795, 0.9999, 0.9955], ["Se", 0.6781, 0.9995, 0.1382], ["Hf", 0.5251, 0.0679, 0.3447], ["O", 0.4178, 0.0964, 0.7542], ["O", 0.4071, 0.0617, 0.5424], ["Hf", 0.8899, 0.7572, 0.7266], ["O", 0.9469, 0.2435, 0.8344], ["Hf", 0.0068, 0.4331, 0.8202], ["O", 0.2352, 0.6912, 0.694], ["O", 0.7325, 0.8208, 0.5542], ["O", 0.8679, 0.5949, 0.6753], ["O", 0.4794, 0.4145, 0.3803], ["Hf", 0.4319, 0.1844, 0.67], ["O", 0.8206, 0.7224, 0.4769], ["O", 0.0548, 0.7263, 0.7392], ["Hf", 0.7106, 0.4406, 0.6323], ["Hf", 0.8399, 0.036, 0.5421], ["Ti", 0.6096, 0.7055, 0.3193], ["O", 0.589, 0.5482, 0.6463], ["O", 0.505, 0.4956, 0.281], ["O", 0.6146, 0.3732, 0.7126], ["O", 0.4222, 0.6401, 0.3399], ["O", 0.6628, 0.8332, 0.2642], ["O", 0.5421, 0.0187, 0.2606], ["O", 0.3591, 0.3058, 0.7125], ["O", 0.2591, 0.415, 0.6149], ["O", 0.9677, 0.135, 0.467], ["O", 0.3752, 0.1003, 0.3838], ["O", 0.8805, 0.9111, 0.7756], ["O", 0.3573, 0.8684, 0.3591], ["Hf", 0.2185, 0.9091, 0.4002], ["O", 0.7335, 0.3508, 0.5487], ["O", 0.7318, 0.9587, 0.4673], ["O", 0.0159, 0.454, 0.2541], ["Hf", 0.9026, 0.7917, 0.56], ["O", 0.4899, 0.0211, 0.8758], ["Hf", 0.3222, 0.6452, 0.7732], ["O", 0.5986, 0.2588, 0.3183], ["Hf", 0.6815, 0.7902, 0.8115], ["O", 0.7614, 0.9902, 0.6308], ["Ti", 0.9174, 0.3881, 0.5527], ["O", 0.4848, 0.6418, 0.8051], ["O", 0.1876, 0.329, 0.2769], ["Hf", 0.2132, 0.0626, 0.5516], ["O", 0.9477, 0.5539, 0.5003], ["O", 0.7872, 0.589, 0.5713], ["O", 0.6531, 0.2515, 0.8138], ["O", 0.1757, 0.4873, 0.3676], ["O", 0.26, 0.8245, 0.4633], ["O", 0.2881, 0.1168, 0.8708], ["Hf", 0.7358, 0.5158, 0.4873], ["Hf", 0.5357, 0.5094, 0.7354], ["O", 0.5144, 0.3214, 0.6016], ["Hf", 0.2565, 0.8848, 0.7315], ["O", 0.6388, 0.0474, 0.55], ["O", 0.4586, 0.3758, 0.8098], ["O", 0.3348, 0.9666, 0.6551], ["Ti", 0.6915, 0.0079, 0.2651], ["O", 0.0377, 0.9009, 0.3737], ["O", 0.3209, 0.2696, 0.5186], ["O", 0.7368, 0.5944, 0.7777], ["O", 0.9794, 0.2035, 0.6929], ["Hf", 0.4389, 0.441, 0.5731], ["O", 0.0564, 0.8014, 0.2632], ["Hf", 0.6556, 0.4434, 0.3355], ["O", 0.8896, 0.424, 0.7498], ["O", 0.1939, 0.5782, 0.838], ["Hf", 0.5707, 0.0523, 0.7975], ["Hf", 0.9102, 0.1076, 0.7739], ["O", 0.8611, 0.3798, 0.6385], ["O", 0.6887, 0.0344, 0.3444], ["O", 0.8528, 0.1574, 0.2462], ["O", 0.747, 0.6571, 0.3198], ["O", 0.6627, 0.7314, 0.7232], ["O", 0.0036, 0.0038, 0.5526], ["O", 0.4973, 0.8159, 0.6544], ["Hf", 0.0003, 0.2908, 0.2953], ["Hf", 0.6336, 0.7472, 0.472], ["O", 0.7301, 0.7339, 0.8833], ["O", 0.2235, 0.2586, 0.3923], ["O", 0.1005, 0.8383, 0.5548], ["O", 0.9509, 0.1224, 0.3533], ["O", 0.5651, 0.5383, 0.5032], ["O", 0.7453, 0.1175, 0.7399], ["O", 0.8995, 0.3186, 0.3636], ["Hf", 0.5923, 0.1733, 0.5068], ["O", 0.6203, 0.118, 0.4286], ["O", 0.2555, 0.1382, 0.6283], ["O", 0.3942, 0.8533, 0.7774], ["O", 0.8786, 0.3114, 0.4738], ["O", 0.1616, 0.5678, 0.4669], ["Hf", 0.4753, 0.9529, 0.6047], ["Hf", 0.0199, 0.5539, 0.6877], ["O", 0.5704, 0.3198, 0.4651], ["Ti", 0.7481, 0.4227, 0.7924], ["Hf", 0.9432, 0.7115, 0.3287], ["O", 0.5929, 0.1412, 0.6496], ["O", 0.1338, 0.2097, 0.7741], ["O", 0.6874, 0.9622, 0.8222], ["Hf", 0.1512, 0.6961, 0.5269], ["O", 0.0756, 0.6804, 0.3783], ["O", 0.8631, 0.8121, 0.6472], ["O", 0.6704, 0.7749, 0.3881], ["Hf", 0.0572, 0.0813, 0.4086], ["Hf", 0.3104, 0.6854, 0.4025], ["O", 0.1232, 0.4567, 0.7373], ["O", 0.7981, 0.5039, 0.4023], ["O", 0.8718, 0.4808, 0.8519], ["Hf", 0.3801, 0.2522, 0.4359], ["Hf", 0.7927, 0.1706, 0.6573], ["O", 0.4467, 0.7067, 0.4574], ["Hf", 0.9876, 0.4832, 0.417], ["Hf", 0.3159, 0.4311, 0.3378], ["Hf", 0.3176, 0.6231, 0.6275], ["O", 0.8414, 0.5195, 0.2879], ["Hf", 0.1882, 0.3316, 0.6991], ["Hf", 0.2823, 0.1647, 0.7902], ["O", 0.1605, 0.9837, 0.7531], ["O", 0.0913, 0.5473, 0.5977], ["O", 0.3669, 0.542, 0.7079], ["Hf", 0.8149, 0.1386, 0.4142], ["Hf", 0.6483, 0.7703, 0.6378], ["O", 0.3237, 0.7686, 0.5726], ["O", 0.4769, 0.6399, 0.5835], ["O", 0.1986, 0.0489, 0.4579], ["O", 0.9117, 0.23, 0.5754], ["H", 0.0964, 0.5409, 0.256], ["H", 0.096, 0.8766, 0.237], ["H", 0.894, 0.4778, 0.2731], ["H", 0.5021, 0.4987, 0.2391], ["H", 0.7643, 0.6723, 0.8846], ["H", 0.5383, 0.0932, 0.9033], ["H", 0.4731, 0.4086, 0.8492], ["H", 0.3403, 0.0741, 0.881]]}, "structure_after_r2scan": {"lattice_angstrom": [[11.424, 0.0, 0.0], [-5.712, 9.894, 0.0], [0.0, 0.0, 23.025]], "sites_fractional": [["W", 0.1931, 0.6627, 0.0676], ["Se", 0.8594, 0.3288, 0.9945], ["Se", 0.8587, 0.3296, 0.1399], ["W", 0.36, 0.9949, 0.0687], ["Se", 0.0263, 0.6633, 0.9952], ["Se", 0.0254, 0.6593, 0.1403], ["W", 0.1935, 0.1632, 0.0681], ["Se", 0.8628, 0.831, 0.9969], ["Se", 0.8596, 0.829, 0.1419], ["W", 0.3598, 0.4955, 0.0674], ["Se", 0.0265, 0.162, 0.9953], ["Se", 0.028, 0.1639, 0.1407], ["W", 0.5237, 0.8272, 0.068], ["Se", 0.1924, 0.4955, 0.9949], ["Se", 0.1936, 0.4958, 0.1398], ["W", 0.5259, 0.3308, 0.0679], ["Se", 0.1922, 0.9942, 0.9967], ["Se", 0.1942, 0.9969, 0.141], ["W", 0.6936, 0.664, 0.0682], ["Se", 0.359, 0.3289, 0.9949], ["Se", 0.36, 0.3301, 0.1407], ["W", 0.8615, 0.9963, 0.0687], ["Se", 0.5264, 0.6626, 0.9951], ["Se", 0.5251, 0.6611, 0.1404], ["W", 0.6934, 0.1639, 0.0679], ["Se", 0.3591, 0.8291, 0.9951], ["Se", 0.3583, 0.8277, 0.1412], ["W", 0.8594, 0.4952, 0.0672], ["Se", 0.5258, 0.164, 0.9969], ["Se", 0.5269, 0.1645, 0.1407], ["W", 0.0263, 0.8282, 0.0693], ["Se", 0.693, 0.4974, 0.9951], ["Se", 0.6934, 0.4965, 0.1404], ["W", 0.0254, 0.3287, 0.0678], ["Se", 0.6932, 0.995, 0.996], ["Se", 0.6915, 0.9949, 0.139], ["Hf", 0.524, 0.0688, 0.3445], ["O", 0.412, 0.0974, 0.7536], ["O", 0.4015, 0.0605, 0.5418], ["Hf", 0.8857, 0.7588, 0.726], ["O", 0.9415, 0.2456, 0.8331], ["Hf", 0.0023, 0.4351, 0.8198], ["O", 0.2313, 0.693, 0.6936], ["O", 0.7278, 0.8209, 0.554], ["O", 0.8619, 0.5946, 0.6759], ["O", 0.4796, 0.4168, 0.3812], ["Hf", 0.4265, 0.1864, 0.6694], ["O", 0.8146, 0.7212, 0.4769], ["O", 0.0509, 0.7281, 0.738], ["Hf", 0.7058, 0.4394, 0.6328], ["Hf", 0.8361, 0.0352, 0.5422], ["Ti", 0.6084, 0.7079, 0.3192], ["O", 0.582, 0.5477, 0.6457], ["O", 0.5061, 0.4988, 0.2817], ["O", 0.6077, 0.3739, 0.712], ["O", 0.4207, 0.6419, 0.3397], ["O", 0.6631, 0.837, 0.2652], ["O", 0.5428, 0.0225, 0.2607], ["O", 0.3522, 0.305, 0.712], ["O", 0.2531, 0.4147, 0.6148], ["O", 0.9633, 0.1317, 0.4664], ["O", 0.3747, 0.1016, 0.385], ["O", 0.8751, 0.9117, 0.7743], ["O", 0.3543, 0.8698, 0.3586], ["Hf", 0.2158, 0.9108, 0.3991], ["O", 0.7302, 0.3483, 0.5492], ["O", 0.7256, 0.9605, 0.4683], ["O", 0.0159, 0.4588, 0.2551], ["Hf", 0.8966, 0.7901, 0.5597], ["O", 0.4884, 0.0226, 0.8749], ["Hf", 0.3202, 0.6489, 0.7728], ["O", 0.5957, 0.2605, 0.32], ["Hf", 0.6782, 0.7922, 0.8112], ["O", 0.7582, 0.9898, 0.6314], ["Ti", 0.9145, 0.3881, 0.5526], ["O", 0.4813, 0.6438, 0.8045], ["O", 0.1876, 0.3305, 0.2771], ["Hf", 0.2071, 0.0627, 0.5506], ["O", 0.9427, 0.5543, 0.5011], ["O", 0.7806, 0.5874, 0.5717], ["O", 0.648, 0.2537, 0.8124], ["O", 0.1742, 0.4855, 0.3672], ["O", 0.2536, 0.8243, 0.4625], ["O", 0.2851, 0.116, 0.8692], ["Hf", 0.7297, 0.515, 0.4878], ["Hf", 0.5291, 0.5105, 0.7348], ["O", 0.5104, 0.3224, 0.6006], ["Hf", 0.252, 0.8863, 0.731], ["O", 0.6347, 0.0479, 0.552], ["O", 0.4507, 0.3779, 0.8092], ["O", 0.3288, 0.9672, 0.6545], ["Ti", 0.693, 0.0127, 0.2646], ["O", 0.036, 0.904, 0.3723], ["O", 0.3155, 0.2691, 0.5184], ["O", 0.7313, 0.5967, 0.7771], ["O", 0.9723, 0.2034, 0.6926], ["Hf", 0.4331, 0.4409, 0.573], ["O", 0.0695, 0.8083, 0.2647], ["Hf", 0.6547, 0.446, 0.3347], ["O", 0.8857, 0.4282, 0.7505], ["O", 0.1895, 0.5812, 0.836], ["Hf", 0.5658, 0.0542, 0.7967], ["Hf", 0.9021, 0.1074, 0.7738], ["O", 0.8577, 0.3809, 0.6391], ["O", 0.688, 0.0372, 0.3445], ["O", 0.8545, 0.1625, 0.2471], ["O", 0.7481, 0.6621, 0.3213], ["O", 0.6562, 0.7325, 0.7226], ["O", 0.9986, 0.0024, 0.5527], ["O", 0.4919, 0.8175, 0.654], ["Hf", 0.0023, 0.2966, 0.2958], ["Hf", 0.6274, 0.7486, 0.4721], ["O", 0.7283, 0.7405, 0.8832], ["O", 0.2223, 0.2599, 0.3918], ["O", 0.0946, 0.8367, 0.5546], ["O", 0.9496, 0.1262, 0.3533], ["O", 0.5592, 0.5388, 0.5033], ["O", 0.7399, 0.1225, 0.7389], ["O", 0.8971, 0.321, 0.364], ["Hf", 0.5879, 0.1722, 0.5069], ["O", 0.6193, 0.1206, 0.429], ["O", 0.2503, 0.1391, 0.6273], ["O", 0.3917, 0.8562, 0.7762], ["O", 0.8776, 0.3128, 0.4742], ["O", 0.1562, 0.5692, 0.4656], ["Hf", 0.4671, 0.9518, 0.6039], ["Hf", 0.0154, 0.5553, 0.6877], ["O", 0.5649, 0.3191, 0.4672], ["Ti", 0.744, 0.4264, 0.7937], ["Hf", 0.9444, 0.7167, 0.3262], ["O", 0.5869, 0.1432, 0.6491], ["O", 0.1272, 0.2098, 0.7736], ["O", 0.6876, 0.967, 0.82], ["Hf", 0.1469, 0.697, 0.5262], ["O", 0.07, 0.6801, 0.3774], ["O", 0.8574, 0.8108, 0.6465], ["O", 0.6655, 0.777, 0.3887], ["Hf", 0.0551, 0.0828, 0.4073], ["Hf", 0.3047, 0.6846, 0.4009], ["O", 0.1163, 0.4571, 0.7359], ["O", 0.7915, 0.4995, 0.4037], ["O", 0.867, 0.4819, 0.8523], ["Hf", 0.3775, 0.2533, 0.4354], ["Hf", 0.7854, 0.1701, 0.6564], ["O", 0.4408, 0.7077, 0.4568], ["Hf", 0.9802, 0.4845, 0.4169], ["Hf", 0.3159, 0.4325, 0.3374], ["Hf", 0.3115, 0.6221, 0.6276], ["O", 0.8398, 0.5223, 0.2878], ["Hf", 0.1794, 0.3294, 0.6989], ["Hf", 0.2763, 0.1652, 0.7896], ["O", 0.1551, 0.985, 0.7514], ["O", 0.0866, 0.5461, 0.5969], ["O", 0.3609, 0.5425, 0.7078], ["Hf", 0.8133, 0.1407, 0.4139], ["Hf", 0.6432, 0.7719, 0.6378], ["O", 0.3182, 0.7681, 0.5721], ["O", 0.471, 0.6404, 0.5835], ["O", 0.1946, 0.0491, 0.4576], ["O", 0.9062, 0.2292, 0.5752], ["H", 0.0964, 0.5447, 0.2495], ["H", 0.1023, 0.8715, 0.233], ["H", 0.8942, 0.4834, 0.2718], ["H", 0.5023, 0.5009, 0.2397], ["H", 0.7613, 0.6791, 0.8898], ["H", 0.5376, 0.0876, 0.905], ["H", 0.4644, 0.4117, 0.8484], ["H", 0.341, 0.0799, 0.8828]]}, "definitions": "The barrier for holes is the channel's valence edge less the insulator's, and that for electrons is the insulator's conduction edge less the channel's. By our own rule, the glass's valence edge passes over one filled level for every 20 anions, which in oxides usually puts it 0.2 to 0.7 eV under the highest, and with nitrogen can put it further. Its conduction edge passes over up to as many empty levels that are spread over fewer than ten atoms.", "run_times": ["r²SCAN and HSE06 on the channel in our DFT code, 2 runs (3 to 12 atoms): 24 to 45 s each on 16 vCPUs (AMD EPYC, Intel Xeon).", "melt, quench and vibrations of the glass with PET-MAD, 6 runs (99 atoms): 1,401 to 1,451 s each on 4 vCPUs (AMD EPYC).", "r²SCAN relaxation of the glass in our DFT code, 6 runs (99 atoms): 182 to 562 s each on 16 vCPUs (AMD EPYC).", "levels of the glass in our DFT code, once with HSE06 and twice with dielectric-dependent PBE0, 6 runs (99 atoms): 435 to 839 s each on 16 vCPUs (AMD EPYC, Intel Xeon).", "melt and quench of the film with PET-MAD, 16 runs (132 atoms): 1,565 to 3,953 s each on 4 vCPUs (AMD EPYC).", "relaxation of the sheet on the film with PET-MAD and D3, 16 runs (168 atoms): 408 to 950 s each on 4 vCPUs (AMD EPYC).", "r²SCAN+rVV10 relaxation of the stack in our DFT code, 16 runs (168 atoms): 95 to 374 s each on 16 vCPUs (AMD EPYC, Intel Xeon)."]}